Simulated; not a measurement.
{"formula": "RbPtBi", "space_group": "C2/m", "property": "band gap", "method": {"name": "HSE06, without phonons or spin–orbit coupling, but for the values that name the coupling", "program": "dft", "known_error": "In our tests HSE06 closed several narrow gaps, of up to 0.3 eV, and an optical one of 0.75 eV. A zero can also be false where the real crystal has a lower symmetry."}, "caution": "The crystal's structure or ground state is in some doubt; see the notes after the results.", "structure": {"cell": {"a": 12.56, "b": 4.692, "c": 6.508, "beta": 99.32}, "sites": [["Rb", "4i", 0.1262, 0, 0.3615], ["Pt", "4i", 0.2015, 0, 0.9094], ["Bi", "4i", 0.4044, 0, 0.1487]], "relaxed_in": "r²SCAN+rVV10", "starting_structure": "a calculated one from the Alexandria database"}, "values": {"band_gap_eV": 0.0, "band_gap_with_spin_orbit_eV": 0.0}, "ground_state": {"method": "r²SCAN+rVV10", "program": "dft", "energy_above_hull_meV_per_atom": 0, "band_gap_eV": 0.0, "band_gap_with_spin_orbit_eV": 0.0, "magnetic_order": "none"}, "notes_on_the_results": {"notes": ["When HSE06 is made self-consistent with spin–orbit coupling, there is still no gap.", "The remaining notes are on the crystal's structure and ground state.", "Learned potentials relaxed some other structures of this formula and put them higher, and DFT didn't calculate them, so one may still be lower."]}, "run_times": {"this_property": ["HSE06 single point with band energies (6 atoms, 80 k-points, bands at 8 k-points): 15 s on 16 vCPUs (Intel Xeon).", "r²SCAN+SOC single point with band energies (6 atoms, 162 k-points, with a search for the band edges over many further k-points): 19 s on 16 vCPUs (Intel Xeon).", "HSE06+SOC single point with band energies (6 atoms, 80 k-points, bands at 4 k-points): 3.5 min on 16 vCPUs (Intel Xeon).", "r²SCAN single point, 2 runs (6 atoms): 8 s (50 k-points) and 26 s (512 k-points) on 4 vCPUs (Intel Xeon).", "r²SCAN single point with band energies (6 atoms, 240 k-points, bands at 341 k-points): 25 s on 16 vCPUs (Intel Xeon).", "Together these used 74 vCPU-minutes."]}}